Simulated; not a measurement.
{"reaction": "Mo(OEt)5 → Mo(OH)(OEt)4 + C2H4", "what": "Loss of an alkene from OEt in pentaethoxomolybdenum, in the gas", "ligands": {"OEt": "ethoxo", "OH": "hydroxo"}, "about": "Each species is calculated as one uncharged molecule in vacuum, in its lowest form found, whatever its form in a real solid, liquid or vapour. Molecules are chosen to fill series, and some have never been made.", "series": ["Loss of an alkene from OEt in M(OEt)5, in the gas", "Loss of an alkene from X in MoX5, in the gas"], "method": {"program": "The DFT code, in Gaussian basis sets, with all electrons and scalar relativity (X2C).", "structures": "Shapes, conformers and spins were searched with the learned potential OrbMol-v2. The lowest few of each spin were then relaxed in PBE0-D3(BJ), which also gave the harmonic vibrations. That used x2c-TZVPPall on C and H, and the energies' basis on other atoms.", "energies": "Single points on those structures, each with a search for lower electronic states, in x2c-TZVPPall (quadruple zeta from K on) with added diffuse functions, and with no counterpoise correction. Open shells are unrestricted, and so is a singlet where that lowers it. Each species has the spin that is lowest in ωB97M-V, which is the main method. ωB97M(2) is a double hybrid. Its second-order term can fail badly for a partly filled d shell, above all in the first row.", "thermal_terms": "An ideal gas at 1 bar, of rigid rotors with PBE0-D3(BJ)'s unscaled harmonic vibrations. The entropy of modes under about 100 cm⁻¹ is damped by Grimme's formula. Only one conformer counts, so entropies and free energies of floppy molecules are rough. All the methods share these terms, and the spin–orbit shift.", "charges_and_bond_orders": "Intrinsic charges and spin populations come from the DFT code's own form of intrinsic atomic orbitals, and bond orders are Wiberg–Mayer indices in similar orbitals.", "spin_orbit_coupling": "Its shift is that of self-consistent two-component PBE0, in a triple-zeta basis with spin–orbit core potentials on heavy atoms. A light degenerate radical has its first-order lowering instead, and a free F, Cl or Br atom has its hydride's shift plus that lowering (an atom's from the DFT code's built-in PBE atom)."}, "check_against_measurements": "This kind of step is unchecked, as the check had no such case. On 16 measured enthalpies of reductive elimination (of H2, CH4, SiH4 or a halogen, mostly from groups 13 and 14), ωB97M-V is off by a mean of 11 kJ/mol (3.7%), and passes the marks that were set beforehand.", "check_of_the_search": "Of 139 random reactions that were searched again, with 2.5 times the effort and other random starts, 0 of 263 species and 2 of 32 saddles came out over 4 kJ/mol lower. The largest fall in a barrier was 41 kJ/mol (13%). The reaction enthalpies moved by a mean of 0.1 kJ/mol (0.04%). That leaves out 1 whose repeat hadn't ended.", "products_less_reactants": {"enthalpy_at_298_K_kJ_per_mol": {"ωB97M-V": 59.9, "PBE0-D3(BJ)": 73.3, "r²SCAN-D4": 67.4, "ωB97M(2)": 64.6}, "agreement": "The 4 values agree on its sign. They span 13 kJ/mol, or 22% of ωB97M-V's.", "its_parts_kJ_per_mol": {"ωB97M-V electronic energy": 70.6, "spin–orbit shift": 0.0, "PBE0-D3(BJ) zero-point energy": -13.0, "heating to 298 K": 2.2}, "PBE0-D3(BJ)_entropy_at_298_K_J_per_mol_K": 160, "ωB97M-V_Gibbs_energy_at_1_bar_kJ_per_mol": {"298 K": 12, "500 K": -22, "700 K": -57}, "D3(BJ)_dispersion's_part_of_PBE0's_value_kJ_per_mol": 13.4}, "barrier": {"path": "One step, in the reactant's spin, in which a hydrogen moves from the alkyl group's second carbon to the ligand's donor atom, whose bond to that group breaks. No other mechanism was searched, and one may be faster.", "search": "It's the lowest found in 48 tries with the learned potential OrbMol-v2, refined in PBE0-D3(BJ). It was followed downhill to both sides in PBE0-D3(BJ) too.", "check_against_measurements": "This kind of step is unchecked, as the check had no such case. A check on 9 measured activation energies (of β-hydride elimination from alkyls of B, Al and Ga, and of the decay of SiH4, Si2H6 and GeH4) missed its marks, as only 5 gave a saddle in PBE0. With ωB97M-V added for such saddles, 9 of the same cases give one, and ωB97M-V is off by a mean of 10 kJ/mol (6.3%), and most on Si2H6, whose saddle lies under its products. Its changes between like molecules are 83% off, and too few are clear for a verdict.", "from_the_separate_reactants_to_the_saddle_without_tunnelling": {"enthalpy_at_298_K_kJ_per_mol": {"ωB97M-V": 230.1, "PBE0-D3(BJ)": 233.6, "r²SCAN-D4": 223.7, "ωB97M(2)": 228.8}, "agreement": "The 4 values agree on its sign. They span 10 kJ/mol, or 4% of ωB97M-V's.", "its_parts_kJ_per_mol": {"ωB97M-V electronic energy": 249.9, "spin–orbit shift": 0.0, "PBE0-D3(BJ) zero-point energy": -19.5, "heating to 298 K": -0.4}, "PBE0-D3(BJ)_entropy_at_298_K_J_per_mol_K": -7, "ωB97M-V_Gibbs_energy_at_1_bar_kJ_per_mol": {"298 K": 232, "500 K": 232, "700 K": 232}, "D3(BJ)_dispersion's_part_of_PBE0's_value_kJ_per_mol": -2.9}, "saddle_in_PBE0-D3(BJ)": {"imaginary_wavenumber_cm⁻¹": 1192, "breaking": [{"bond": "C–H", "length_Å": 1.247, "order": 0.49}, {"bond": "O–C", "length_Å": 2.183, "order": 0.21}], "forming": [{"bond": "O–H", "length_Å": 1.525, "order": 0.18}], "moving_hydrogen's_intrinsic_charge_e": 0.36, "centre's_intrinsic_charge_e": 1.72, "atoms_Å": "Mo 0.000 0.000 0.000; C -0.742 -2.303 -2.919; C -1.648 -1.304 -2.226; O -0.942 -0.206 -1.719; H -1.320 -3.146 -3.306; H -0.222 -1.844 -3.765; H -0.007 -2.691 -2.211; H -2.397 -0.929 -2.936; H -2.181 -1.813 -1.417; C 0.732 -3.126 1.786; C -0.619 -2.482 1.568; O -0.653 -1.754 0.362; H 1.501 -2.358 1.890; H 0.992 -3.772 0.945; H 0.727 -3.731 2.696; H -0.858 -1.825 2.409; H -1.399 -3.249 1.500; C 1.649 2.020 2.528; C 0.302 1.344 2.675; O 0.216 0.180 1.899; H 2.456 1.335 2.796; H 1.803 2.343 1.496; H 1.711 2.898 3.175; H -0.494 2.039 2.384; H 0.137 1.060 3.721; C 2.716 -0.838 -2.884; C 1.897 0.275 -2.772; O 1.659 0.038 -0.615; H 2.429 -0.743 -1.675; H 2.284 -1.774 -3.217; H 3.788 -0.711 -2.976; H 2.317 1.261 -2.617; H 0.812 0.195 -2.838; C -0.726 3.210 -1.793; C -1.598 2.417 -0.845; O -0.830 1.718 0.099; H -1.337 3.818 -2.464; H -0.057 3.871 -1.240; H -0.122 2.536 -2.404; H -2.227 1.724 -1.411; H -2.255 3.095 -0.288"}}, "rates": {"method": "Transition-state theory for this one path, with no tunnelling or recrossing. It's capped where the step or its reverse would outrun the collisions of hard spheres 5 Å across. It's the forward rate alone, in the high-pressure limit, so a small molecule at a reactor's pressure can be far slower, and a surface far faster. The rates aren't checked against measurements, and an error of 10 kJ/mol changes one 8-fold at 300 °C. The methods share their entropies, whose error can be tenfold too, and isn't in the spread.", "200 °C": {"log10_of_the_rate_per_s": {"ωB97M-V": -12.7, "PBE0-D3(BJ)": -13.1, "r²SCAN-D4": -12.0, "ωB97M(2)": -12.5}, "spread_across_methods_in_powers_of_ten": 1.1, "in_ωB97M-V": {"set_by": "the saddle", "ΔH_kJ_per_mol": 231, "log10_of_the_prefactor_of_exp(−ΔH/RT)_per_s": 12.8}}, "300 °C": {"log10_of_the_rate_per_s": {"ωB97M-V": -8.1, "PBE0-D3(BJ)": -8.4, "r²SCAN-D4": -7.5, "ωB97M(2)": -8.0}, "spread_across_methods_in_powers_of_ten": 0.9, "in_ωB97M-V": {"set_by": "the saddle", "ΔH_kJ_per_mol": 231, "log10_of_the_prefactor_of_exp(−ΔH/RT)_per_s": 13.0}}, "400 °C": {"log10_of_the_rate_per_s": {"ωB97M-V": -4.9, "PBE0-D3(BJ)": -5.2, "r²SCAN-D4": -4.4, "ωB97M(2)": -4.8}, "spread_across_methods_in_powers_of_ten": 0.8, "in_ωB97M-V": {"set_by": "the saddle", "ΔH_kJ_per_mol": 231, "log10_of_the_prefactor_of_exp(−ΔH/RT)_per_s": 13.1}}}, "species": [{"species": "Mo(OEt)5", "name": "pentaethoxomolybdenum", "formula": "C10H25MoO5", "spin": "doublet", "⟨S²⟩_in_ωB97M-V": 0.754, "starts_relaxed": {"by the learned potential": 60, "by DFT, until clearly higher": 2}, "in_PBE0-D3(BJ)": {"bonds_to_the_centre": [{"ligand": "OEt", "count": 2, "distances_Å": {"Mo–O": 1.88}, "bond_order": 0.9, "relaxed_force_constant_N_per_m": 349, "ligand's_intrinsic_charge_e": -0.34}, {"ligand": "OEt", "count": 1, "distances_Å": {"Mo–O": 1.926}, "bond_order": 0.8, "relaxed_force_constant_N_per_m": 304, "ligand's_intrinsic_charge_e": -0.4}, {"ligand": "OEt", "count": 1, "distances_Å": {"Mo–O": 1.845}, "bond_order": 0.95, "relaxed_force_constant_N_per_m": 385, "ligand's_intrinsic_charge_e": -0.29}, {"ligand": "OEt", "count": 1, "distances_Å": {"Mo–O": 1.916}, "bond_order": 0.82, "relaxed_force_constant_N_per_m": 322, "ligand's_intrinsic_charge_e": -0.38}], "angles_degrees": {"O–Mo–O": [86, 87, 88, 94, 97, 117, 120, 123, 169]}, "centre's_charge_e": {"intrinsic": 1.74, "Bader": 2.59}, "centre's_intrinsic_spin_population": 0.91, "dipole_moment_D": 1.31, "highest_filled_level_eV": -5.5, "orbital_gap_eV": 3.5, "zero_point_energy_kJ_per_mol": 925.9, "entropy_at_298_K_J_per_mol_K": 672, "strongest_harmonic_infrared_bands_[cm⁻¹,km/mol]": [[580, 306], [1092, 664], [1121, 245], [1128, 240], [3127, 182]], "atoms_Å": "Mo 0.000 0.000 0.000; C -3.507 -1.308 -0.780; C -2.211 -1.298 -1.556; O -1.430 -0.173 -1.208; H -4.130 -2.150 -1.091; H -3.309 -1.405 0.289; H -4.065 -0.385 -0.947; H -1.648 -2.216 -1.372; H -2.408 -1.221 -2.630; C -1.305 -3.045 2.071; C 0.034 -2.633 1.498; O -0.131 -1.895 0.316; H -1.877 -3.622 1.341; H -1.882 -2.161 2.347; H -1.168 -3.658 2.964; H 0.626 -3.524 1.257; H 0.591 -2.052 2.241; C 0.957 1.986 2.953; C -0.393 1.406 2.602; O -0.259 0.213 1.852; H 1.563 1.256 3.494; H 1.488 2.281 2.046; H 0.838 2.870 3.583; H -0.983 2.133 2.039; H -0.946 1.139 3.508; C 2.070 -1.383 -2.621; C 2.461 -1.158 -1.180; O 1.738 -0.082 -0.613; H 1.016 -1.660 -2.692; H 2.233 -0.480 -3.212; H 2.665 -2.191 -3.051; H 2.275 -2.058 -0.587; H 3.521 -0.901 -1.099; C 0.277 2.708 -2.408; C -0.718 2.638 -1.269; O -0.224 1.893 -0.189; H -0.110 3.338 -3.213; H 1.226 3.126 -2.067; H 0.468 1.713 -2.815; H -1.652 2.183 -1.621; H -0.950 3.646 -0.908"}}, {"species": "Mo(OH)(OEt)4", "name": "tetraethoxo(hydroxo)molybdenum", "formula": "C8H21MoO5", "spin": "doublet", "⟨S²⟩_in_ωB97M-V": 0.754, "starts_relaxed": {"by the learned potential": 52, "by DFT, until clearly higher": 2}, "in_PBE0-D3(BJ)": {"bonds_to_the_centre": [{"ligand": "OH", "count": 1, "distances_Å": {"Mo–O": 1.898}, "bond_order": 0.89, "relaxed_force_constant_N_per_m": 352, "ligand's_intrinsic_charge_e": -0.39}, {"ligand": "OEt", "count": 1, "distances_Å": {"Mo–O": 1.929}, "bond_order": 0.79, "relaxed_force_constant_N_per_m": 298, "ligand's_intrinsic_charge_e": -0.4}, {"ligand": "OEt", "count": 1, "distances_Å": {"Mo–O": 1.881}, "bond_order": 0.91, "relaxed_force_constant_N_per_m": 349, "ligand's_intrinsic_charge_e": -0.33}, {"ligand": "OEt", "count": 1, "distances_Å": {"Mo–O": 1.908}, "bond_order": 0.85, "relaxed_force_constant_N_per_m": 331, "ligand's_intrinsic_charge_e": -0.36}, {"ligand": "OEt", "count": 1, "distances_Å": {"Mo–O": 1.834}, "bond_order": 0.97, "relaxed_force_constant_N_per_m": 407, "ligand's_intrinsic_charge_e": -0.28}], "angles_degrees": {"O–Mo–O": [83, 86, 87, 88, 98, 101, 116, 118, 126, 161]}, "centre's_charge_e": {"intrinsic": 1.76, "Bader": 2.59}, "centre's_intrinsic_spin_population": 0.92, "dipole_moment_D": 1.62, "highest_filled_level_eV": -5.71, "orbital_gap_eV": 3.74, "zero_point_energy_kJ_per_mol": 778.7, "entropy_at_298_K_J_per_mol_K": 613, "strongest_harmonic_infrared_bands_[cm⁻¹,km/mol]": [[565, 273], [624, 208], [1091, 450], [1123, 434], [1172, 166]], "atoms_Å": "Mo 0.000 0.000 0.000; O -0.595 -1.162 -1.378; H -0.050 -1.014 -2.160; C 2.684 2.416 -0.679; C 2.606 0.987 -1.173; O 1.280 0.553 -1.333; H 2.197 2.513 0.293; H 2.201 3.099 -1.381; H 3.726 2.724 -0.569; H 3.110 0.894 -2.141; H 3.114 0.327 -0.462; C 1.112 0.077 3.488; C 1.511 -0.904 2.410; O 1.473 -0.304 1.130; H 0.075 0.389 3.352; H 1.204 -0.384 4.474; H 1.751 0.962 3.461; H 2.540 -1.245 2.561; H 0.853 -1.776 2.428; C -3.385 -1.165 0.655; C -2.116 -1.947 0.916; O -1.026 -1.100 1.173; H -3.285 -0.563 -0.250; H -3.608 -0.500 1.491; H -4.230 -1.844 0.519; H -2.244 -2.596 1.789; H -1.886 -2.583 0.055; C -2.352 2.399 -1.504; C -1.121 2.677 -0.677; O -0.854 1.609 0.216; H -2.211 1.507 -2.118; H -2.555 3.242 -2.167; H -3.222 2.245 -0.864; H -0.245 2.823 -1.316; H -1.253 3.572 -0.063"}}, {"species": "C2H4", "name": "ethylene", "formula": "C2H4", "smiles": "C=C", "spin": "singlet"}], "run_times": ["search over shapes, conformers and spins, with the learned potential OrbMol-v2, 3 runs (6 to 41 atoms): 14 to 675 s each on 4 vCPUs (AMD EPYC).", "PBE0-D3(BJ) relaxations and vibrations, in the DFT code, 2 runs (35 to 41 atoms): 1,562 to 2,056 s each on 16 vCPUs (AMD EPYC).", "single points in four functionals, with PBE0's charges and bond orders, in the DFT code, 3 runs (35 to 41 atoms): 380 to 619 s each on 16 vCPUs (AMD EPYC).", "PBE0-D3(BJ) relaxations and vibrations, in the DFT code (6 atoms): 10 s on 4 vCPUs (AMD EPYC).", "single points in four functionals, with PBE0's charges and bond orders, in the DFT code (6 atoms): 17 s on 4 vCPUs (AMD EPYC).", "PBE0 single points without and with spin–orbit coupling, in the DFT code, 3 runs (35 to 41 atoms): 253 to 340 s each on 16 vCPUs (AMD EPYC).", "PBE0 single points without and with spin–orbit coupling, in the DFT code (6 atoms): 3 s on 4 vCPUs (AMD EPYC).", "search for the saddle point, with the learned potential OrbMol-v2 (41 atoms): 2,960 s on 4 vCPUs (AMD EPYC).", "PBE0-D3(BJ) saddle search and vibrations, in the DFT code (41 atoms): 3,764 s on 16 vCPUs (AMD EPYC)."]}